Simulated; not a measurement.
{"step": "HfH(cyclo[CCHCHCHCH])Cl* → HfH(cyclo[CCHCHCHCH])* + Cl*", "face": "HfN(100)", "about": "Part of a network of reactions for the thermal atomic layer deposition of HfN on itself. The slab was cut from the crystal at rev-vdW-DF2's lattice (a = 4.529 Å), and is 6.9 Å thick, with its lowest 50% of atoms held and Hf and N outermost. In rev-vdW-DF2 it had the lowest surface energy of 6 endings with the film's own formula, of 6 low-index faces that aren't polar, each in its smallest cell. In rev-vdW-DF2's tests of this slab with Cl, CO and an adatom, a finer k-mesh than the energies' moved an energy of adsorption by up to 0.02 eV (1.1%), a wider cell (where the site was the same) by 0.01 eV (0.6%), and more held layers by 0.07 eV (3.0%), where the percentages are of those energies' mean size. Its low work function can bring the program's warning of density in the vacuum, but 7.5 Å more vacuum moved the energies of NH₃, NH₂ and Br by at most 0.001 eV (0.1% of their binding). Vibrations are taken on a rigid slab, so by the reduced mass the stretch of a bond to one of its N, other than H's, can be a quarter or more too low.", "method": "Plane-wave PAW DFT in our DFT code. rev-vdW-DF2 made the structures and vibrations, from starts that learned potentials proposed, and r²SCAN+rVV10, optB88-vdW and RPBE are single points on those structures. optB88-vdW is close kin to rev-vdW-DF2, so their agreement shows little, and RPBE has no dispersion, so it binds large fragments too weakly. A star marks what is adsorbed. Each fragment is alone in its cell on a clean face, where a film that grows is crowded and rough. Energies are electronic, with no zero-point energy unless they say so. The slab is Hf40N40, with its lowest 40 atoms held, in a cell of 1.03 nm² by 25 Å, with a dipole correction. Its k-mesh is 2×2 shifted for structures and 3×3 for energies, which are extrapolated from a Gaussian smearing of 0.2 eV. Each energy had a search for lower electronic states. rev-vdW-DF2's also tested for a magnet, and the other methods have spin only where it found one. Wavenumbers are with the slab held still, so by the reduced mass the stretch of a bond to one of its atoms is too low, by up to about half where that atom is much the lighter. Reactants and products are each at their lowest found, and apart, from runs that aren't among those timed here. Atoms count as bonded within 1.22 times the sum of their covalent radii plus 0.1 Å, and hollows of different stacking aren't told apart.", "search": "The learned potential PET-MAD began 18 scans and 40 guesses with the bonds half made, and refined the lowest, which it also tried at 24 other places. Another learned potential climbed from 32 copies of the lowest tops. DFT tried 3 of the lowest paths, and a lower one may exist. Moves between sites and conformers are taken to be faster than the step. One calculator jumped between all these structures, which is the likely cause of any warning on its trajectory's energy.", "known_errors": ["Against 15 barriers of small molecules on Ru, Rh, Ir and NiAl, derived from measurements (three are those of functionals that match molecular beams, one of them RPBE), the mean absolute error was 0.41 eV (46% of the mean size) in rev-vdW-DF2, 0.50 (55%) in r²SCAN+rVV10, 0.35 (39%) in optB88-vdW and 0.16 (18%) in RPBE. On average rev-vdW-DF2 put the 7 from the gas 0.56 eV (77%) too low, the 5 splittings on the surface 0.29 eV (31%) too low and the 3 recombinations 0.28 eV (22%) too high. In rev-vdW-DF2, 29 differences between them of over 0.2 eV (0.87 on average) were 58% off, and 86% had the right sign. So rev-vdW-DF2 missed our pass mark (0.2 eV and 25%, with differences under 50% off and 85% right in sign). RPBE met it. Trends between faces are barely tested. No measured case had a halogen, a precursor or a large ligand, or was on Mo or a silicide.", "In all 26 whole reactions that were checked against tabulated enthalpies (of metal halides, carbonyls and RuO₄), all four methods put the way from the gaseous precursor to the film too far uphill, by a mean 1.6 to 1.9 eV a molecule (47% to 57% of the mean size). Their spread doesn't show this error, and how it's shared among the steps is unknown.", "A random 162 steps were searched again on PET-MAD alone, about three times as hard and from another seed. In rev-vdW-DF2 its top was over 0.1 eV lower (about 14% of a typical barrier) in 24, and that much higher in 11. Only 10 of the lower ones were converged saddles that lead to the products, and those were at most 0.5 eV lower.", "As a test of the program alone, VASP made r²SCAN+rVV10 single points on the same structures for 1099 steps of smaller fragments without spin. Its barriers differed from our DFT code's by a mean 0.004 eV (0.6% of their mean size), and by at most 0.03."], "outcome": "The top is a saddle that was converged on DFT's forces, with a negative curvature along its mode. DFT relaxations from its two sides gave the structures before and after it. Those could stop at 0.05 eV/Å, so either may be a shelf and no true minimum.", "top_above_the_reactants_eV": {"rev-vdW-DF2": 1.07, "r²SCAN+rVV10": 0.99, "optB88-vdW": 1.01, "RPBE": 1.04, "range": "0.08 eV, 8% of their mean size (0.08 eV without RPBE)"}, "reaction_energy_eV": {"rev-vdW-DF2": 0.71, "r²SCAN+rVV10": 0.59, "optB88-vdW": 0.63, "RPBE": 0.47, "range": "0.24 eV, 40% of their mean size (0.12 eV without RPBE)", "signs": "agree"}, "rates": {"about": "By transition-state theory, at kT/h over the highest in free energy of the top and the two sides, with no tunnelling, diffusion or count of equivalent paths. Where two fragments meet, a constant is per site, and is to be multiplied by both coverages. The adsorbate's atoms vibrate harmonically on a rigid slab, with imaginary modes and those under 50 cm⁻¹ raised to that, which understates the entropy of what is loosely bound.", "°C": [200, 300, 400], "forward": {"rev-vdW-DF2_zero_point_change_to_the_top_eV": -0.03, "rev-vdW-DF2_prefactor_over_the_top_at_300_°C_per_s": "4.5e+12", "log10_rate_constant_per_s": {"rev-vdW-DF2": [1.5, 3.5, 4.9], "r²SCAN+rVV10": [2.4, 4.2, 5.5], "optB88-vdW": [2.1, 4.0, 5.3], "RPBE": [1.8, 3.7, 5.1], "range": [0.9, 0.7, 0.6], "range_without_RPBE": [0.9, 0.7, 0.6]}}, "backward": {"rev-vdW-DF2_zero_point_change_to_the_top_eV": 0.0, "rev-vdW-DF2_prefactor_over_the_top_at_300_°C_per_s": "1.5e+12", "log10_rate_constant_per_s": {"rev-vdW-DF2": [8.3, 9.0, 9.5], "r²SCAN+rVV10": [7.9, 8.7, 9.2], "optB88-vdW": [8.1, 8.8, 9.3], "RPBE": [6.1, 7.1, 7.9], "range": [2.2, 1.9, 1.6], "range_without_RPBE": [0.4, 0.3, 0.3]}}}, "in_rev-vdW-DF2": {"apart": {"HfH(cyclo[CCHCHCHCH])Cl*": "Hf to 4 Hf and 1 N; C to 1 Hf; Cl to 1 Hf; H to 1 Hf", "HfH(cyclo[CCHCHCHCH])*": "Hf to 4 Hf and 1 N; C to 1 Hf; H to 1 Hf", "Cl*": "Cl to 1 Hf"}, "along_the_path": {"before": {"eV_against_the_top_on_the_structures_mesh": -0.73, "parting_Hf1–Cl11_Å": 2.48, "bonded": "Hf to 4 Hf and 1 N; C to 1 Hf (×2); Cl to 1 Hf; H to 1 Hf"}, "top": {"eV_against_the_top_on_the_structures_mesh": 0.0, "parting_Hf1–Cl11_Å": 3.38, "bonded": "Hf to 4 Hf and 1 N; C to 1 Hf; Cl to 2 Hf; H to 1 Hf"}, "after": {"eV_against_the_top_on_the_structures_mesh": -0.24, "parting_Hf1–Cl11_Å": 4.84, "bonded": "Hf to 4 Hf and 1 N; C to 1 Hf; Cl to 1 Hf; H to 1 Hf"}}, "at_the_top": {"bonds_to_the_slab_Å": {"Hf1–N(s)": [2.12], "Hf1–Hf(s)": [3.09, 3.15, 3.2, 3.2], "C2–Hf(s)": [2.27], "Cl11–Hf(s)": [2.69, 2.91], "H12–Hf(s)": [2.03]}, "own_bonds_Å": {"Hf1–C2": 2.35, "Hf1–C3": 2.43, "C2–C3": 1.45, "Hf1–C5": 2.56, "C3–C5": 1.43, "Hf1–C7": 2.55, "C5–C7": 1.42, "Hf1–C9": 2.4, "C2–C9": 1.45, "C7–C9": 1.42, "Hf1–H12": 2.01}, "bader_charge_e": -1.06, "bader_charges_e": {"Hf1": 1.5, "C2": -0.59, "C3": -0.2, "C5": -0.17, "C7": -0.16, "C9": -0.2, "Cl11": -0.74}, "work_function_eV": {"clean": 2.87, "with_it": 3.63}, "d_band_centre_of_the_bonded_atoms_when_clean_eV": 1.44, "moment_of_the_cell_μB": 0.51, "largest_move_of_a_slab_atom_Å": 0.22, "wavenumbers_cm-1": "85i 46 70 82 117 137 143 185 206 242 319 354 531 591 653 773 778 811 837 838 867 1002 1012 1041 1084 1097 1137 1259 1307 1317 1373 1399 3101 3107 3116 3128", "structure_Å": "Hf1 0.00 0.00 2.13; C2 2.06 -1.11 2.34; C3 1.13 -1.92 3.10; H4 0.81 -2.93 2.84; C5 0.71 -1.22 4.26; H6 0.01 -1.58 5.02; C7 1.36 0.04 4.28; H8 1.25 0.81 5.03; C9 2.18 0.11 3.11; H10 2.81 0.96 2.85; Cl11 0.63 3.32 2.32; H12 -1.80 0.88 1.97; Hf(s) 1.14 2.04 0.01; Hf(s) 2.19 -1.11 0.07; Hf(s) -1.98 0.95 -0.05; Hf(s) -0.94 -2.18 -0.02; N(s) 0.11 -0.07 0.01; Hf(s) 0.12 4.93 -0.04"}}, "run_times": ["a search for a fragment's poses with the learned potential PET-MAD (92 atoms): 1,113 s on 16 vCPUs (Intel Xeon).", "a search for a step's saddles with the learned potential PET-MAD (92 atoms): 526 s on 16 vCPUs (AMD EPYC).", "rev-vdW-DF2 search for a saddle and its ends in our DFT code, with the learned potential PET-MAD choosing the steps (92 atoms): 3,526 s on 16 vCPUs (Intel Xeon).", "rev-vdW-DF2 relaxation of a slab in our DFT code (80 atoms): 41 s on 16 vCPUs (AMD EPYC).", "rev-vdW-DF2 single point on a slab in our DFT code, with a search for lower electronic states, 3 runs (80 to 92 atoms): 50 to 673 s each on 16 vCPUs (AMD EPYC, Intel Xeon).", "r²SCAN+rVV10 single point on a slab in our DFT code, with a search for lower electronic states, 2 runs (80 to 92 atoms): 185 to 3,028 s each on 16 vCPUs (AMD EPYC, Intel Xeon).", "optB88-vdW single point on a slab in our DFT code, with a search for lower electronic states, 2 runs (80 to 92 atoms): 68 to 685 s each on 16 vCPUs (AMD EPYC).", "RPBE single point on a slab in our DFT code, with a search for lower electronic states, 2 runs (80 to 92 atoms): 60 to 870 s each on 16 vCPUs (AMD EPYC, Intel Xeon).", "searches for saddles and their ends with a learned potential, and not DFT (92 atoms): 24 s on one shared H100.", "rev-vdW-DF2 force constants of an adsorbate by finite differences in our DFT code, 2 runs (92 atoms): 1,303 to 1,385 s each on 16 vCPUs (AMD EPYC)."]}